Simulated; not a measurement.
{"step": "Hf(HI)NI* → HfNI* + HI*", "face": "HfN(100)", "about": "Part of a network of reactions for the thermal atomic layer deposition of HfN on itself. The slab was cut from the crystal at rev-vdW-DF2's lattice (a = 4.529 Å), and is 6.9 Å thick, with its lowest 50% of atoms held and Hf and N outermost. In rev-vdW-DF2 it had the lowest surface energy of 6 endings with the film's own formula, of 6 low-index faces that aren't polar, each in its smallest cell. In rev-vdW-DF2's tests of this slab with Cl, CO and an adatom, a finer k-mesh than the energies' moved an energy of adsorption by up to 0.02 eV (1.1%), a wider cell (where the site was the same) by 0.01 eV (0.6%), and more held layers by 0.07 eV (3.0%), where the percentages are of those energies' mean size. Its low work function can bring the program's warning of density in the vacuum, but 7.5 Å more vacuum moved the energies of NH₃, NH₂ and Br by at most 0.001 eV (0.1% of their binding). Vibrations are taken on a rigid slab, so by the reduced mass the stretch of a bond to one of its N, other than H's, can be a quarter or more too low.", "method": "Plane-wave PAW DFT in our DFT code. rev-vdW-DF2 made the structures and vibrations, from starts that learned potentials proposed, and r²SCAN+rVV10, optB88-vdW and RPBE are single points on those structures. optB88-vdW is close kin to rev-vdW-DF2, so their agreement shows little, and RPBE has no dispersion, so it binds large fragments too weakly. A star marks what is adsorbed. Each fragment is alone in its cell on a clean face, where a film that grows is crowded and rough. Energies are electronic, with no zero-point energy unless they say so. The slab is Hf40N40, with its lowest 40 atoms held, in a cell of 1.03 nm² by 25 Å, with a dipole correction. Its k-mesh is 2×2 shifted for structures and 3×3 for energies, which are extrapolated from a Gaussian smearing of 0.2 eV. Each energy had a search for lower electronic states. rev-vdW-DF2's also tested for a magnet, and the other methods have spin only where it found one. Wavenumbers are with the slab held still, so by the reduced mass the stretch of a bond to one of its atoms is too low, by up to about half where that atom is much the lighter. Reactants and products are each at their lowest found, and apart, from runs that aren't among those timed here. Atoms count as bonded within 1.22 times the sum of their covalent radii plus 0.1 Å, and hollows of different stacking aren't told apart.", "search": "The learned potential PET-MAD began 18 scans and 40 guesses with the bonds half made, and refined the lowest, which it also tried at 24 other places. Another learned potential climbed from 32 copies of the lowest tops. DFT tried 3 of the lowest paths, and a lower one may exist. Moves between sites and conformers are taken to be faster than the step. One calculator jumped between all these structures, which is the likely cause of any warning on its trajectory's energy.", "known_errors": ["Against 15 barriers of small molecules on Ru, Rh, Ir and NiAl, derived from measurements (three are those of functionals that match molecular beams, one of them RPBE), the mean absolute error was 0.41 eV (46% of the mean size) in rev-vdW-DF2, 0.50 (55%) in r²SCAN+rVV10, 0.35 (39%) in optB88-vdW and 0.16 (18%) in RPBE. On average rev-vdW-DF2 put the 7 from the gas 0.56 eV (77%) too low, the 5 splittings on the surface 0.29 eV (31%) too low and the 3 recombinations 0.28 eV (22%) too high. In rev-vdW-DF2, 29 differences between them of over 0.2 eV (0.87 on average) were 58% off, and 86% had the right sign. So rev-vdW-DF2 missed our pass mark (0.2 eV and 25%, with differences under 50% off and 85% right in sign). RPBE met it. Trends between faces are barely tested. No measured case had a halogen, a precursor or a large ligand, or was on Mo or a silicide.", "In all 26 whole reactions that were checked against tabulated enthalpies (of metal halides, carbonyls and RuO₄), all four methods put the way from the gaseous precursor to the film too far uphill, by a mean 1.6 to 1.9 eV a molecule (47% to 57% of the mean size). Their spread doesn't show this error, and how it's shared among the steps is unknown.", "A random 162 steps were searched again on PET-MAD alone, about three times as hard and from another seed. In rev-vdW-DF2 its top was over 0.1 eV lower (about 14% of a typical barrier) in 24, and that much higher in 11. Only 10 of the lower ones were converged saddles that lead to the products, and those were at most 0.5 eV lower.", "As a test of the program alone, VASP made r²SCAN+rVV10 single points on the same structures for 1099 steps of smaller fragments without spin. Its barriers differed from our DFT code's by a mean 0.004 eV (0.6% of their mean size), and by at most 0.03."], "outcome": "The top is a saddle that was converged on DFT's forces, with a negative curvature along its mode. DFT relaxations from its two sides gave the structures before and after it. Those could stop at 0.05 eV/Å, so either may be a shelf and no true minimum. The saddle's mode hardly changes the reacting Hf–I distance, so it's mainly another motion, such as a turn, a slide or an approach to the slab.", "top_above_the_reactants_eV": {"rev-vdW-DF2": 0.32, "r²SCAN+rVV10": 0.32, "optB88-vdW": 0.29, "RPBE": 0.28, "range": "0.04 eV, 13% of their mean size (0.03 eV without RPBE)"}, "rates": {"about": "By transition-state theory, at kT/h over the highest in free energy of the top and the two sides, with no tunnelling, diffusion or count of equivalent paths. Where two fragments meet, a constant is per site, and is to be multiplied by both coverages. The adsorbate's atoms vibrate harmonically on a rigid slab, with imaginary modes and those under 50 cm⁻¹ raised to that, which understates the entropy of what is loosely bound.", "°C": [200, 300, 400], "forward": {"rev-vdW-DF2_zero_point_change_to_the_top_eV": 0.04, "rev-vdW-DF2_prefactor_over_the_top_at_300_°C_per_s": "3.4e+12", "log10_rate_constant_per_s": {"rev-vdW-DF2": [8.7, 9.4, 9.8], "r²SCAN+rVV10": [8.7, 9.3, 9.8], "optB88-vdW": [8.9, 9.6, 10.0], "RPBE": [9.0, 9.7, 10.1], "range": [0.3, 0.4, 0.3], "range_without_RPBE": [0.2, 0.3, 0.2]}}}, "in_rev-vdW-DF2": {"apart": {"Hf(HI)NI*": "Hf to 4 Hf and 1 N; I to 1 Hf (×2); N to 1 Hf", "HfNI*": "Hf to 4 Hf and 1 N; I to 1 Hf; N to 1 Hf"}, "along_the_path": {"before": {"eV_against_the_top_on_the_structures_mesh": -0.06, "parting_Hf1–I2_Å": 3.03, "bonded": "Hf to 4 Hf and 1 N; I to 1 Hf; N to 1 Hf"}, "top": {"eV_against_the_top_on_the_structures_mesh": 0.0, "parting_Hf1–I2_Å": 3.25, "bonded": "Hf to 4 Hf and 1 N; I to 1 Hf; N to 1 Hf"}, "after": {"eV_against_the_top_on_the_structures_mesh": -0.35, "parting_Hf1–I2_Å": 4.36, "bonded": "Hf to 4 Hf and 1 N; I to 1 Hf (×2); N to 1 Hf"}}, "at_the_top": {"bonds_to_the_slab_Å": {"Hf1–N(s)": [2.09], "Hf1–Hf(s)": [2.98, 3.14, 3.21, 3.22], "I4–Hf(s)": [3.06], "N5–Hf(s)": [1.97]}, "own_bonds_Å": {"Hf1–I2": 3.25, "I2–H3": 1.67, "Hf1–I4": 2.96, "Hf1–N5": 1.92}, "bader_charge_e": -0.82, "bader_charges_e": {"Hf1": 1.33, "I2": 0.06, "H3": -0.11, "I4": -0.66, "N5": -1.44}, "work_function_eV": {"clean": 2.87, "with_it": 3.88}, "d_band_centre_of_the_bonded_atoms_when_clean_eV": 1.44, "largest_move_of_a_slab_atom_Å": 0.35, "wavenumbers_cm-1": "20i 19 27 49 59 62 89 123 173 193 307 390 623 703 1978", "structure_Å": "Hf1 0.00 0.00 2.09; I2 -2.28 -1.16 4.09; H3 -2.31 -2.37 5.23; I4 2.53 -1.27 2.98; N5 -1.70 0.89 2.13; Hf(s) 1.13 2.12 -0.05; Hf(s) 2.17 -1.03 -0.05; Hf(s) -2.04 1.08 0.20; Hf(s) -0.98 -2.08 -0.06; N(s) 0.07 0.03 0.00"}}, "notes": ["HI* has no energy, as it relaxed to H* + I*."], "doubts": ["Some of these results are doubtful; see the notes after them."], "notes_on_the_results": {"doubts": ["No minimum was found for HI on this face, so the barrier leaves out the products. With HI as a gas they lie 0.75 eV above the reactants in rev-vdW-DF2, and 0.43 eV above this top, so freeing it takes at least that much more."]}, "run_times": ["a search for a fragment's poses with the learned potential PET-MAD (85 atoms): 625 s on 16 vCPUs (Intel Xeon).", "a search for a step's saddles with the learned potential PET-MAD (85 atoms): 1,147 s on 16 vCPUs (Intel Xeon).", "rev-vdW-DF2 search for a saddle and its ends in our DFT code, with the learned potential PET-MAD choosing the steps, 2 runs (85 atoms): 962 to 4,697 s each on 16 vCPUs (Intel Xeon).", "rev-vdW-DF2 relaxation of a slab in our DFT code (80 atoms): 41 s on 16 vCPUs (AMD EPYC).", "rev-vdW-DF2 single point on a slab in our DFT code, with a search for lower electronic states, 3 runs (80 to 85 atoms): 50 to 1,556 s each on 16 vCPUs (AMD EPYC, Intel Xeon).", "r²SCAN+rVV10 single point on a slab in our DFT code, with a search for lower electronic states, 2 runs (80 to 85 atoms): 185 to 338 s each on 16 vCPUs (AMD EPYC).", "optB88-vdW single point on a slab in our DFT code, with a search for lower electronic states, 2 runs (80 to 85 atoms): 68 to 86 s each on 16 vCPUs (AMD EPYC).", "RPBE single point on a slab in our DFT code, with a search for lower electronic states, 2 runs (80 to 85 atoms): 60 to 98 s each on 16 vCPUs (AMD EPYC, Intel Xeon).", "searches for saddles and their ends with a learned potential, and not DFT (85 atoms): 32 s on one shared H100.", "rev-vdW-DF2 force constants of an adsorbate by finite differences in our DFT code (85 atoms): 1,443 s on 16 vCPUs (Intel Xeon)."]}